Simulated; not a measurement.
{"formula": "SiS2", "space_group": "Ibam", "property": "point defect", "of": {"defect": "Cr on Si's site"}, "method": {"name": "r²SCAN+rVV10 supercell at one k-point, searched from several starting structures in PBEsol, corrected for its size, and set against HSE06's band edges", "program": "VASP 6.6.1, with our DFT code for the band edges and the permittivity, and pydefect 0.10.1 for the correction", "known_error": "Twenty-nine levels of Ti to Cu, nearly all in tetrahedral semiconductors, were 0.2 eV from measured ones on average, but both in gaps of over 3.5 eV were 0.8 too high; formation energies were 0.5 eV off for Schottky and Frenkel pairs, nearly all in halides, and a like calculation of neutral oxygen vacancies was 0.8 eV off."}, "notes": ["Charges from +2 to −2 were calculated, in a supercell of 48 atoms whose images lie 11.0 Å apart. There, at one mean-value k-point, away from Γ, VASP relaxed 23 defect structures with PBEsol, and then, with r²SCAN+rVV10, the best at each charge that the defect held. A relaxation stops, often at its first step in the second functional, once it is predicted to gain under 4 meV more in the first or 8 meV in the second, and that gain is counted. One that runs out of steps may have up to 50 meV left. The size correction (after Kumagai and Oba) uses a static permittivity of 3.7 to 7.7 by axis.", "Where Cr has a partly filled d or f shell, its levels are less sure, since r²SCAN misplaces such a shell.", "The remaining notes are on the crystal's structure and ground state.", "The crystal lies 7 meV per atom above another structure of this formula, one from the Materials Project in space group P2_1/c, whose strongest bonds, judged by their lengths, form layers.", "A real form can lie above another if it is made at high pressure or temperature. DFT can also misrank two forms, as r²SCAN puts rutile above anatase, and hcp Co above bcc.", "The gap in r²SCAN+rVV10 is typically 20 to 30% too narrow, by our tests."], "caution": "Some of these results are doubtful; see the notes after them.", "structure": {"cell": {"a": 5.537, "b": 9.543, "c": 5.524}, "sites": [["Si", "4a", 0, 0, 0.25], ["S", "8j", 0.211, 0.1184, 0]], "relaxed_in": "r²SCAN+rVV10", "starting_structure": "a measured one from the Crystallography Open Database"}, "values": {"host_band_gap_eV": 3.84, "stable_charges": [1, 0, -1], "transition_levels": [{"charges": "+1/0", "above_valence_band_eV": 0.41, "below_conduction_band_eV": 3.43}, {"charges": "0/-1", "above_valence_band_eV": 1.86, "below_conduction_band_eV": 1.98}], "formation_energy_with_fermi_level_at_valence_band_top_eV": {"+2": 2.18, "+1": 1.2, "0": 1.61, "-1": 3.47, "-2": 7.55}, "formation_energy_with_fermi_level_in_mid_gap_eV": 1.55, "growth_for_these_energies": {"favours_the_defect": "most", "chemical_potentials_from_elements_at_0_K_eV": {"Cr": -2.65, "Si": -2.24}, "in_equilibrium_with": ["elemental S", "solid Cr₂S₃ from the Materials Project"]}, "unpaired_electrons": {"+1": 1, "0": 2, "-1": 3}, "capture_of_a_carrier": {"charge_before": 0, "captures": "electron", "zero_phonon_line_eV": 1.98, "relaxation_energy_eV": 0.27, "mean_phonon_energy_meV": 50, "huang_rhys_factor": 5.3, "classical_barrier_to_nonradiative_capture_eV": 2.79, "emission_peak_if_radiative_eV": 1.72, "emission_width_at_300_K_eV": 0.31}}, "ground_state": {"method": "r²SCAN+rVV10", "program": "our DFT code", "energy_above_hull_meV_per_atom": 7, "magnetic_order": "none"}, "notes_on_the_results": {"notes": ["Aligned by the mean electrostatic potential, HSE06's valence-band top lies 0.45 eV below r²SCAN+rVV10's, and its conduction-band bottom 0.29 eV above r²SCAN+rVV10's, whose gap is 3.10 eV with the supercell's settings. Unless it is said below, a deep level stays put while those edges move, so its depth changes by that edge's shift.", "At a charge of +1, with one unpaired electron and 76% of the atoms' spin on one Cr, it has 4 S at 2.14 Å, where Si had 4 S at 2.13 Å. At a charge of 0, with two unpaired electrons and 85% of the atoms' spin on one Cr, it has 4 S at 2.21 Å, where Si had 4 S at 2.13 Å. At a charge of −1, with three unpaired electrons and 92% of the atoms' spin on one Cr, it has 4 S at 2.28 Å, where Si had 4 S at 2.13 Å.", "At a charge of 0 the defect can capture an electron from the conduction-band bottom, which frees 1.98 eV. The atoms then move, by 1.2 amu^½ Å in mass-weighted distance, and give 0.27 eV to phonons, so the emission peaks at 1.72 eV. Of that relaxation, 0.10 eV is the correction for the cell's size, mostly for the ions' polarisation beyond it. The motion and its forces are only those within the cell. By the forces that set off that motion, the phonons' mean energy is 50 meV, and so the Huang–Rhys factor is 5.3. That makes the band 0.27 eV wide at half its height in the cold, and 0.31 eV at 300 K. The two states' parabolas cross 2.8 eV up, which is the classical barrier to capture without light. Any error in HSE06's gap passes into these energies. Stiff modes rule the phonons' mean energy, so the Huang–Rhys factor is a lower bound. This isn't the light of a transition within Cr's own d or f shells, which wasn't calculated. In our tests in GaN, this method's emission peaks were 0.15 to 0.9 eV too low.", "With the Fermi level less than 0.37 eV below the conduction-band bottom its energy is below zero, so it would form until it had pushed the Fermi level back.", "At a charge of +2, where it isn't stable, the last carriers may be the band's own, which only so small a cell holds near the defect. The size correction reaches 1.6 eV, so the energy at a charge of −2 is less sure. The level (+1/0) lies inside r²SCAN's own valence band, and would leave the gap if it moved with that edge to HSE06's. Only the nearest neighbours are listed, so longer bonds may be left out. HSE06 often makes so wide a gap too narrow, by a few tenths of an eV or, in the widest, by over 2 eV, so levels may lie further from one edge or both than is given, and one just inside the true gap may be missed. The edges' error also passes into the formation energies of charged states, and of those with a shallow or localised carrier."]}, "run_times": {"this_property": ["Our DFT code, r²SCAN single point, 2 runs (6 atoms): 6 s (72 k-points) and 8 s (245 k-points) on 4 vCPUs (AMD EPYC).", "Our DFT code, r²SCAN single point with band energies, 3 runs (6 atoms): from 6 s (72 k-points, bands at 18 k-points) to 11 s (72 k-points, bands at 97 k-points) on 4 vCPUs (AMD EPYC), summing to 24 s.", "Our DFT code, HSE06 single point with band energies (6 atoms, 32 k-points, bands at 2 k-points): 6 s on 16 vCPUs (AMD EPYC).", "Our DFT code, r²SCAN DFPT Γ-point phonons, permittivity and Born charges with their ground state (6 atoms, 72 k-points, further k-points of its own for the field's response): 10 s on 16 vCPUs (AMD EPYC).", "pydefect, finite-size charge corrections, 24 runs: 1 to 3 s each on 4 vCPUs, summing to 50 s.", "Its runs, timed or not, include those on the perfect crystal, and any on an element, but not those behind its hull of competing phases."]}}